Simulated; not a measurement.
{"material": "Hf0.5Zr0.5O2 with La on 12.5% of the cation sites and compensating vacancies on 3.12% of the O sites, as a (111) film at -2% biaxial strain", "wanted": "its permittivity, stiffness and piezoelectric constants", "series": ["Hf0.5Zr0.5O2 with 2n La on cation sites and n anion vacancies, in a cell of 32 formula units, as a (111) film at -2% strain: the number n changes", "Hf0.5Zr0.5O2 with 4 X on cation sites and 2 anion vacancies, in a cell of 32 formula units, as a (111) film at -2% strain: the element X changes", "Hf0.5Zr0.5O2 with 4 La on cation sites and 2 anion vacancies, in a cell of 32 formula units, as a (111) film: the strain changes", "Fluorite oxides with 4 La on cation sites and 2 anion vacancies, in a cell of 32 formula units, as a (111) film at -2% strain: the host changes"], "method": "Plane-wave PAW DFT in our DFT code, at 0 K, in a neutral periodic cell of 32 formula units, Hf14Zr14La4O62, with a smooth cutoff centred at 570 eV (510 in HSE06). Structures were searched with the learned potential PET-MAD, and relaxed on the forces of r²SCAN+rVV10. The cations are in one fixed quasi-random arrangement. Vacancies and guest anions are on the lowest sites that a search of each stress-free phase found. The search for the tetragonal phase leans against forms in which Hf and Zr lose their eighth bond, so such a form can lie lower. The film is a bulk cell with no surfaces, whose plane is held at this strain from the same composition's stress-free polar phase (positive is tensile). It can stretch and shear out of that plane. The other phases are clamped to that plane, each in the lowest of the orientations that fit it best. One that wasn't found may last in an orientation that fits less well. Values in r²SCAN, PBEsol and LDA are each relaxed again in that functional, on its own lattice. Gaps are between the last filled and the first empty level on four k-points that include Γ, after a search for lower electronic states, and HSE06's are on the r²SCAN+rVV10 structures. Optical permittivities and Born charges are by perturbation theory, on k-points that our DFT code refines. The ions' harmonic response, the stiffness and the Berry phases are by finite differences on the k-point (¼, ¼, ¼).", "definitions": "Permittivities are relative and at fixed strain, stiffnesses are at fixed field, and piezoelectric constants are the proper ones. All are those of one domain, with no part from moving walls, hopping defects or a change of phase. Axes 1, 2 and 3 are x, y and z, which lie along or near each cell's a, b and c. In the polar phase a is the long axis, and c points along the polarisation as counted from the fluorite structure. The tetragonal phase has a cell like the fluorite's, and its fourfold axis is that of its largest shift, which is usually a. d33f is along the normal of the film, with the plane across it clamped. A mean is a third of the trace. Stiffnesses are the slopes of the stress in the strained state, and C13 is that of σ3. The effective polar frequency is that at which one vibration with all the Born charges' strength would give the ions' part of the permittivity. The shifts are means along axis 3, for a field or a strain along it, and linearity is tested only there. Coordinations are Hoppe's effective ones.", "known_errors": ["Mean errors of r²SCAN+rVV10 against measurements at room temperature, with marks that were set beforehand: monoclinic and polar fluorites' static permittivity, 17% on 4 values (mark 25%); bulk yttria-stabilised zirconia's static permittivity, 21% on 4 values (mark 20%) and 44% on 1 change with doping, which misses; doped tetragonal and cubic films' static permittivity, 41% on 6 values (mark 25%), which misses; yttria-stabilised zirconia's optical permittivity, 9% on 1 value (mark 10%).", "For HfO2 and its alloys alone, the sizes were off by these amounts: static permittivity −31 to +145% (8 values).", "For ZrO2 and its alloys alone, the sizes were off by these amounts: static permittivity −11 to +27% (6 values); optical permittivity +9% (1 value).", "Laboratories differ by up to about half on these permittivities. Stiffnesses, piezoelectric constants, strained films and uncompensated vacancies weren't checked against measurements.", "Against denser k-meshes, in one or two doped cells, the semilocal permittivities, stiffnesses and e33 moved by 0.2% at most, and the shears' e by under 2%, but the one k-point splits tetragonal HfO2's two equal principal values by up to 6%.", "In 16 polar cells VASP, along our DFT code's patterns of shifts, differed on average by 2.9% in the ions' part of ε33, 3.7% in e33 and 0.6% in C33.", "In 3 doped hafnias, the standard deviation between two or three quasi-random arrangements was 0 to 2% in the monoclinic phase's mean static permittivity, 1 to 5% in the polar one's, 18 to 39% in the tetragonal one's and 7 to 43% in e33.", "In 5 doped zirconias, the standard deviation between two or three quasi-random arrangements was 0 to 1% in the monoclinic phase's mean static permittivity, 1 to 10% in the polar one's, 2 to 7% in the tetragonal one's and 3 to 32% in e33."], "doubts": ["Some of these results are doubtful; see the notes after them."], "phases": {"polar orthorhombic (Pca2₁)": {"not_found": "It distorted past our own limits for counting it as that phase, or changed its variant. It ended 0.38 Å rms from the pure polar phase, with 6 atoms over 0.7 Å from its sites, and 34% of the way to the antipolar phase."}, "tetragonal (P4₂/nmc)": {"orientation": "It has its fourfold axis at about 55° to the film's normal.", "mean_static_permittivity": {"r²SCAN+rVV10": 30.5, "r²SCAN": 31.8, "PBEsol": 30.7, "LDA": 30.5}, "static_permittivity_normal_to_the_film": {"r²SCAN+rVV10": 38.0, "r²SCAN": 38.1, "PBEsol": 33.4, "LDA": 30.0}, "static_permittivity's_principal_values": {"r²SCAN+rVV10": [24.1, 27.5, 39.9], "r²SCAN": [25.6, 28.9, 40.8], "PBEsol": [25.8, 31.9, 34.4], "LDA": [24.9, 30.7, 35.9]}, "mean_optical_permittivity": {"r²SCAN+rVV10": 4.84, "r²SCAN": 4.81, "PBEsol": 5.27, "LDA": 5.28}, "gap_eV": {"r²SCAN+rVV10": 4.25, "r²SCAN": 4.3, "PBEsol": 3.82, "LDA": 3.81, "HSE06": 5.38}, "lattice_constants_A": {"r²SCAN+rVV10": [5.167, 5.148, 5.164], "r²SCAN": [5.18, 5.164, 5.182], "PBEsol": [5.149, 5.138, 5.156], "LDA": [5.107, 5.097, 5.106]}, "share_of_Hf_and_Zr_with_eight_bonds_of_those_that_vacancies_allow": {"r²SCAN+rVV10": 0.38, "r²SCAN": 0.38, "PBEsol": 0.33, "LDA": 0.38}, "what_explains_them_in_r²SCAN+rVV10": {"angles_deg": [87.3, 89.0, 88.6], "volume_per_cation_site_A3": 34.29, "density_g_per_cm3": 8.056, "by_element": {"La": {"coordination": 7.6, "bond_A": 2.442, "bader_charge_e": 2.15, "mean_born_charge_e": 4.23, "shift_against_O_pm_per_MV_per_cm": 0.88}, "Hf": {"coordination": 6.6, "bond_A": 2.13, "bader_charge_e": 2.72, "mean_born_charge_e": 5.23, "shift_against_O_pm_per_MV_per_cm": 0.84}, "Zr": {"coordination": 6.7, "bond_A": 2.147, "bader_charge_e": 2.68, "mean_born_charge_e": 5.35, "shift_against_O_pm_per_MV_per_cm": 0.87}, "O": {"coordination": 3.3, "bond_A": 2.154, "bader_charge_e": -1.36, "mean_born_charge_e": -2.66}}, "mean_stress_in_the_plane_GPa": -2.9, "anions'_mean_tetragonal_shift_along_a_b_c_A": [0.07, 0.11, 0.17], "vacancies'_and_guest_anions'_sites": [{"what": "anion vacancy", "bonded_sites": ["Zr", "Zr", "Zr", "Zr"], "nearest_dopant_A": 4.2, "nearest_vacancy_A": 6.2}, {"what": "anion vacancy", "bonded_sites": ["Hf", "Hf", "Zr", "Zr"], "nearest_dopant_A": 4.3, "nearest_vacancy_A": 6.2}], "effective_polar_frequency_per_cm": 251, "ions'_part_of_the_permittivity_33": {"linear": 21.1, "between fields of ±1 MV/cm": 21.2}}}, "monoclinic (P2₁/c)": {"not_found": "It distorted past our own limits for counting it as that phase. It ended 0.37 Å rms from the pure monoclinic phase, with 6 atoms over 0.7 Å from its sites, and 30% of the way to the antipolar phase."}}, "changes": {"from": "Hf0.5Zr0.5O2 with La on 12.5% of the cation sites and compensating vacancies on 3.12% of the O sites, as a (111) film at 0% biaxial strain", "the tetragonal phase's static permittivity normal to the film, with its fourfold axis at about 55° to the film's normal": {"r²SCAN+rVV10": 10.6, "r²SCAN": 8.8, "PBEsol": 3.9, "LDA": -0.1, "methods_agree_on_the_sign": "too close to tell", "note": "In at least one method the other case's tetragonal cell is far from its pure phase."}}, "r²SCAN+rVV10_structure_of_the_tetragonal_phase": {"cell_A": [[10.328, 0.275, 0.211], [-0.036, 10.294, 0.211], [-0.036, 0.275, 10.325]], "fractional_positions": {"La": "0.9952 0.9818 0.9930; 0.5006 0.2571 0.2477; 0.4952 0.4961 0.4879; 0.7372 0.4862 0.7665", "Hf": "0.9994 0.0039 0.4870; 0.2392 0.9926 0.7383; 0.4959 0.0063 0.5116; 0.7402 0.9977 0.2511; 0.2291 0.2657 0.4913; 0.7479 0.2407 0.5076; 0.2404 0.5116 0.2225; 0.2466 0.4996 0.7505; 0.4833 0.5229 0.9955; 0.7396 0.5052 0.2098; 0.0050 0.7489 0.7324; 0.2609 0.7654 0.0041; 0.2542 0.7521 0.4906; 0.7305 0.7667 0.9901", "Zr": "0.2424 0.9878 0.2491; 0.4909 0.0055 0.0106; 0.7579 0.9872 0.7339; 0.0039 0.2370 0.2419; 0.9970 0.2392 0.7369; 0.2502 0.2429 0.0110; 0.4925 0.2519 0.7393; 0.7669 0.2403 0.0039; 0.0011 0.4987 0.0041; 0.0029 0.5122 0.5113; 0.9942 0.7442 0.2573; 0.5111 0.7592 0.2597; 0.4765 0.7447 0.7351; 0.7413 0.7435 0.5100", "O": "0.1218 0.1288 0.1168; 0.1349 0.1143 0.3621; 0.1316 0.1315 0.6075; 0.1397 0.1262 0.8541; 0.3662 0.1138 0.1498; 0.3838 0.1534 0.4298; 0.3956 0.0930 0.6722; 0.4064 0.1638 0.9107; 0.6276 0.1287 0.1017; 0.6364 0.1083 0.3787; 0.6337 0.1172 0.6263; 0.8699 0.1083 0.1416; 0.8867 0.1574 0.3873; 0.8863 0.1153 0.6273; 0.8570 0.1139 0.8661; 0.1223 0.3770 0.1443; 0.0672 0.3568 0.3981; 0.1114 0.3879 0.6466; 0.1768 0.3835 0.8977; 0.3663 0.3858 0.0917; 0.3300 0.3929 0.3564; 0.3462 0.3534 0.6240; 0.4433 0.4298 0.8287; 0.6315 0.4033 0.0764; 0.6880 0.3696 0.3536; 0.6176 0.3572 0.6116; 0.6522 0.2710 0.8524; 0.8696 0.3550 0.1324; 0.8726 0.3657 0.5943; 0.9146 0.3562 0.8786; 0.1320 0.6296 0.0848; 0.1285 0.6092 0.3534; 0.1279 0.6374 0.6002; 0.0764 0.5967 0.8374; 0.3777 0.6284 0.1284; 0.3721 0.6585 0.3689; 0.3651 0.6252 0.6300; 0.3376 0.6386 0.8770; 0.6202 0.6446 0.1158; 0.6428 0.6259 0.3517; 0.6163 0.6343 0.6177; 0.5947 0.6612 0.8748; 0.9156 0.5775 0.1886; 0.8887 0.6528 0.4132; 0.8786 0.6242 0.6529; 0.8314 0.5958 0.9553; 0.1352 0.8649 0.1432; 0.1240 0.8638 0.3873; 0.1092 0.8910 0.6293; 0.1379 0.8490 0.8665; 0.3795 0.8715 0.1160; 0.3841 0.9052 0.3646; 0.3579 0.8698 0.6065; 0.3827 0.8933 0.8673; 0.6219 0.8887 0.1424; 0.6246 0.8663 0.3946; 0.6110 0.8746 0.6498; 0.6437 0.9380 0.8988; 0.8632 0.8282 0.1170; 0.8894 0.9066 0.3473; 0.8639 0.8767 0.5959; 0.8665 0.8395 0.8460"}}, "notes_on_the_results": {"doubts": ["In every method the tetragonal cell has distorted with the cell's own period, and only 33 to 38% of the Hf and Zr that could have eight bonds keep them. That can halve its permittivity."]}, "run_times": ["one phase's search with PET-MAD, and its r²SCAN+rVV10 relaxations in our DFT code, 3 runs (94 atoms): 1,320 to 1,995 s each on 4 vCPUs (AMD EPYC).", "one phase's search with PET-MAD, and its r²SCAN+rVV10 relaxations in our DFT code, 3 runs (94 atoms): 2,513 to 4,685 s each on 8 vCPUs (AMD EPYC, Intel Xeon).", "one phase's r²SCAN+rVV10 relaxations in our DFT code as a clamped film, with starts and steps from PET-MAD, 3 runs (94 atoms): 159 to 486 s each on 8 vCPUs (AMD EPYC, Intel Xeon).", "r²SCAN+rVV10 relaxations and responses to fields and strains, for 1 phase, in our DFT code (94 atoms): 1,103 s on 16 vCPUs (AMD EPYC).", "the phases relaxed again in r²SCAN, in our DFT code, with steps from PET-MAD (94 atoms): 122 s on 8 vCPUs (Intel Xeon).", "r²SCAN relaxations and responses to fields and strains, for 1 phase, in our DFT code (94 atoms): 450 s on 16 vCPUs (AMD EPYC).", "the phases relaxed again in PBEsol, in our DFT code, with steps from PET-MAD (94 atoms): 165 s on 8 vCPUs (Intel Xeon).", "PBEsol relaxations and responses to fields and strains, for 1 phase, in our DFT code (94 atoms): 837 s on 16 vCPUs (AMD EPYC).", "the phases relaxed again in LDA, in our DFT code, with steps from PET-MAD (94 atoms): 267 s on 8 vCPUs (Intel Xeon).", "LDA relaxations and responses to fields and strains, for 1 phase, in our DFT code (94 atoms): 326 s on 16 vCPUs (AMD EPYC).", "HSE06 single points in our DFT code, with a search for lower electronic states (94 atoms): 15 s on one H100."]}